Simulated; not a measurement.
{"formula": "CsBaBiCl6", "space_group": "P-31c", "property": "orbital make-up of the electronic states", "method": {"name": "r²SCAN+rVV10, with Löwdin's projections of the states", "program": "our DFT code", "known_error": "In our tests on 61 crystals, our DFT code and VASP agreed within 0.05 eV on a centre and 1 point on a share nine times in ten, but another choice of orbitals often changes a share by 10 to 60% of itself, and typically moves a centre by 0.1 eV, or by 0.3 for an early metal's d and 0.7 for a metal's p."}, "notes": ["Our DFT code projects the states on free atoms' orbitals, made orthogonal by Löwdin's method, and our own script averages over energy, so counts and shares are approximate.", "A shell's centre is the mean energy of the middle 80% of its filled states, over all its element's atoms, and its marks are the means around their 10% and 90% points. Its count includes its share of the bonds, so a formally empty shell has one too.", "Energies are from the valence-band top, and states are counted down to −17 eV. A shell may have gaps between its marks, so its centre is a mean and needn't be a level. Weight in a distant band can pull a mark far out, and the centre too.", "The shares of the highest filled and the lowest empty state are means over any states that are degenerate with them. Those within 0.3 eV can differ, since a flatter band nearby can outweigh that state.", "The rest of the states lies in shells that aren't named, such as most elements' outer s, or in no orbital, as between the atoms. Most metals' empty p shells aren't projected on, so their neighbours' counts and shares take in part of that weight.", "The empty d shell of Ba is projected on for the shares, and not for the counts.", "The empty d shell of Cs isn't projected on, so the other atoms' shares take in part of that weight.", "The d shell of Ba is wide enough to take in part of the neighbours' states, so its weight in the filled states can be too high.", "These states are calculated without spin–orbit coupling, which would split Ba 5p, Bi 6p and Cs 5p.", "The remaining notes are on the crystal's structure and ground state.", "Without spin–orbit coupling, the gap in r²SCAN+rVV10 of a compound of Pb, Bi or Po can be far wider than the real one, as it is in PbTe and Bi₂Te₃.", "With spin–orbit coupling a gap in r²SCAN+rVV10 is usually too narrow, so it needn't be nearer the real one than the gap without."], "values": {"filled_shells": {"Cs 5p": {"electrons_per_atom": 6.0, "centre_eV": -6.08, "lower_mark_eV": -6.1, "upper_mark_eV": -5.9}, "Ba 5p": {"electrons_per_atom": 6.0, "centre_eV": -10.8, "lower_mark_eV": -11.2, "upper_mark_eV": -10.7}, "Bi 6s": {"electrons_per_atom": 2.0, "centre_eV": -8.53, "lower_mark_eV": -12.7, "upper_mark_eV": -1.1}, "Bi 6p": {"electrons_per_atom": 1.8, "centre_eV": null, "lower_mark_eV": null, "upper_mark_eV": -2.8}, "Cl 3p": {"electrons_per_atom": 5.6, "centre_eV": -1.31, "lower_mark_eV": -2.7, "upper_mark_eV": -0.6}}, "shares_within_0.3_eV_of_the_valence_band_top_percent": {"Cl 3p": 81, "Bi 6s": 15, "Ba 5d": 2, "the rest": 2}, "shares_within_0.3_eV_of_the_conduction_band_bottom_percent": {"Bi 6p": 61, "Cl 3p": 22, "Ba 5d": 4, "the rest": 14}, "shares_of_the_highest_filled_state_percent": {"Cl 3p": 81, "Bi 6s": 15, "Ba 5d": 2, "the rest": 2}, "shares_of_the_lowest_empty_state_percent": {"Bi 6p": 59, "Cl 3p": 20, "Ba 5d": 4, "the rest": 17}}, "structure": {"cell": {"a": 7.745, "c": 13.319}, "sites": [["Cs", "2b", 0, 0, 0], ["Ba", "2c", "1/3", "2/3", 0.25], ["Bi", "2d", "2/3", "1/3", 0.25], ["Cl", "12i", 0.0332, 0.3935, 0.6327]], "relaxed_in": "r²SCAN+rVV10", "starting_structure": "a calculated one from the Alexandria database"}, "ground_state": {"method": "r²SCAN+rVV10", "program": "our DFT code", "energy_above_hull_meV_per_atom": 97, "magnetic_order": "none"}, "notes_on_the_results": {"notes": ["Part of Bi 6p lies far down, among the s bands, which pull its lower mark down to −13.8 eV, and can pull its centre too, which comes out at −4.26 eV, so neither is given as a value.", "The highest energy at which Cs 5p holds most of the states is −5.99 eV, and the next band begins 2.95 eV above that. The highest energy at which Ba 5p holds most of the states is −10.74 eV, and the next band begins 1.70 eV above that."]}, "run_times": {"this_property": ["Our DFT code, r²SCAN+rVV10 single point with density of states, 2 runs (18 atoms, 48 k-points, 405-point k-mesh for the density of states): 32 to 37 s each on 16 vCPUs.", "Of these, the runs added for the analysis of the shells (methods run: r²SCAN+rVV10) used 8.5 vCPU-minutes.", "Of these, the runs added for the analysis of the band edges (methods run: r²SCAN+rVV10) used 9.9 vCPU-minutes.", "A calculation may also rest on runs that weren't added for it."]}}